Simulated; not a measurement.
{"formula": "RbF", "space_group": "Fm-3m", "property": "the elastic constants, and the bulk, shear and Young's moduli, in a hybrid", "method": {"name": "small strains in a hybrid, starting from the crystal as relaxed in PBE0", "program": "dft", "run_in": "PBE0", "as_run": ["The DFT code strained the relaxed crystal in PBE0. Its stresses are corrected for a coarse k-mesh by runs of r²SCAN."], "in_general": "The crystal is strained slightly along each independent direction, in the hybrid that relaxed it and its own magnetic order. Each cell's atoms are relaxed on a coarse k-mesh, and r²SCAN's change of stress on a fine one corrects for that, except in a magnetic or correlated insulator, or where a strain nearly closes r²SCAN's gap. The moduli are Hill's means at 0 K. The DFT code relaxes the crystal and each strained cell's atoms, and gives the stresses. Our own scripts combine them and fit the constants."}, "notes": ["The DFT code strained the relaxed crystal in PBE0. Its stresses are corrected for a coarse k-mesh by runs of r²SCAN."], "values": {"bulk_modulus_in_GPa": 27, "shear_modulus_in_GPa": 14, "Young's_modulus_in_GPa": 36}, "structure": {"cell": {"a": 5.686}, "sites": [["Rb", "4a", 0, 0, 0], ["F", "4b", 0.5, 0.5, 0.5]], "relaxed_in": "PBE0", "starting_structure": "a measured one from the Crystallography Open Database"}, "notes_on_the_results": {"notes": ["Elastic constants in GPa (atoms relaxed under strains of about 1%): C₁₁ = 54.0, C₁₂ = 13.7, C₄₄ = 10.8.", "A polycrystal, by Hill's mean: bulk modulus 27.1 GPa, shear modulus 13.9 GPa, Young's modulus 35.6 GPa, Poisson's ratio 0.28.", "Held at the hybrid's lattice and not its own, and with its atoms relaxed, r²SCAN gives a bulk modulus of 26.4 GPa and a shear modulus of 13.5 GPa."]}, "run_times": {"this_calculation": ["r²SCAN relaxation in a fixed cell for the elastic constants, 3 runs (2 atoms, 7×7×7 k-mesh, 1 step): 2 to 4 s each on 4 vCPUs (AMD EPYC), summing to 10 s.", "PBE0 relaxation in a fixed cell for the elastic constants, 2 runs (2 atoms, 4×4×4 k-mesh, 1 step): 5 to 6 s each on 16 vCPUs (AMD EPYC).", "r²SCAN single point for the elastic constants, 4 runs (2 atoms): from 1 s (4×4×4 k-mesh) to 2 s (7×7×7 k-mesh) on 4 vCPUs (AMD EPYC), summing to 6 s.", "Together these used 4.0 vCPU-minutes."]}}